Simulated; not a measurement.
{"formula": "NiRhCu", "space_group": "P3m1", "property": "magnetic ground state among collinear orders", "method": {"name": "r²SCAN", "program": "dft", "known_error": "On metals of V to Ni other than oxides and halides in our tests, it told rightly whether a magnet has a net moment or is an antiferromagnet in 82 of 96, made strong magnets' net moments 14% too large on average, and gave moments to 13 of 22 that have no magnetic order. Its competing phases and elements may have used any of our builds. Put on one zero, their energies agreed within 0.13 meV per atom in nine of ten, but about one magnetic run in fifty ended in another state."}, "notes": ["The moments are spins alone, and a site's is that within a sphere whose radius is about 0.4 of its atom's shortest bond.", "Moments that are too large can reverse the polarisation's sign, as they do in iron.", "In our tests r²SCAN made most magnetic metals' net moments too large, a few by over half. A weak moment can be several times too large, and even a large one may not be real."], "caution": "Some of these results are doubtful; see the notes after them.", "structure": {"cell": {"a": 2.606, "c": 6.214}, "sites": [["Ni", "1a", 0, 0, 0], ["Rh", "1b", "1/3", "2/3", 0.3301], ["Cu", "1c", "2/3", "1/3", 0.6795]], "relaxed_in": "r²SCAN", "starting_structure": "a calculated one from the Alexandria database"}, "values": {"magnetic_order": "ferromagnetic", "kind_of_order_is_decided_in_this_method": false, "net_moment_μB_per_formula_unit": 1.28, "magnetisation_T": 0.41, "site_moments_μB": {"Ni": 0.87, "Rh": 0.46, "Cu": 0.04}, "spin_polarisation_at_fermi_level_percent": -40, "list_of_orders": [{"order": "parallel spins", "energy_meV_per_magnetic_atom": 0}, {"order": "spins opposed in none of the Ni–Rh pairs at 2.54 Å, none of the Ni–Ni pairs at 2.61 Å, all of the Ni–Rh pairs at 4.43 Å and none of the Ni–Ni pairs at 4.51 Å", "energy_meV_per_magnetic_atom": 1.1}, {"order": "spins opposed in 1/6 of the Ni–Rh pairs at 2.54 Å, 1/3 of the Ni–Ni pairs at 2.61 Å, 5/6 of the Ni–Rh pairs at 4.43 Å and 2/3 of the Ni–Ni pairs at 4.51 Å (0.2 μB on Rh)", "energy_meV_per_magnetic_atom": 40}]}, "ground_state": {"method": "r²SCAN", "program": "dft", "energy_above_hull_meV_per_atom": 56}, "notes_on_the_results": {"notes": ["By their coarse meshes of k-points, the list's energies can be several meV off.", "The polarisation is averaged over about 0.1 eV, and is negative since it favours the minority spin.", "The magnetic order is undecided, since the lowest states are too close to rank with confidence. One of them has opposed spins and no net moment, and the values are for another.", "This is the lowest state found from 11 collinear starts. The list's distances and energies, per Ni or Rh atom, are from rougher runs with fewer k-points, on the structure relaxed from parallel spins. With the two compared states relaxed and with the full k-points, the best other state lies 1.4 meV per Ni or Rh atom higher. The list leaves out further states, from +55 up."]}}